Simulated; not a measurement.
{"formula": "Fe3VSb2(PO4)6", "space_group": "P1", "property": "orbital make-up of the electronic states", "method": {"name": "r²SCAN+U (U = 2.5 eV on Fe and 1 eV on V), with Löwdin's projections of the states", "program": "our DFT code", "known_error": "In our tests on eleven compounds of Cr to Ni, VASP's U, which acts on other orbitals than our DFT code's, gave the d states 1 to 9 points more of the valence edge, in one made the lowest empty state another band's, and moved the d states' centre up by up to 0.4 eV and the anion's p down by up to 0.6 in the five where those were compared, while another choice of orbitals often changes a share by 10 to 60% of itself."}, "notes": ["Our DFT code projects the states on free atoms' orbitals, made orthogonal by Löwdin's method, and our own script averages over energy, so counts and shares are approximate.", "A shell's centre is the mean energy of the middle 80% of its filled states, over all its element's atoms, and its marks are the means around their 10% and 90% points. Its count includes its share of the bonds, so a formally empty shell has one too.", "What a shell has below the lowest energy that is counted, as in the 2s bands of N, O and F, is left out, so its count can be short.", "Energies are from the valence-band top, and states are counted down to −12 eV, or −17 for Sb 5s. A shell may have gaps between its marks, so its centre is a mean and needn't be a level. Weight in a distant band can pull a mark far out, and the centre too.", "The U lowers the filled states of the shell that it acts on and raises the empty ones, so these figures depend on its size.", "The shares of the highest filled and the lowest empty state are means over any states that are degenerate with them. Those within 0.3 eV can differ, since a flatter band nearby can outweigh that state.", "The rest of the states lies in shells that aren't named, such as most elements' outer s, or in no orbital, as between the atoms. Most metals' empty p shells aren't projected on, so their neighbours' counts and shares take in part of that weight.", "These states are calculated without spin–orbit coupling, which would split Sb 5p.", "The remaining notes are on the crystal's structure and ground state.", "In our tests on oxides, the gap in r²SCAN with a U missed measured ones by 0.5 eV on average, and was about as often too wide as too narrow.", "r²SCAN+U can choose the wrong magnetic order, or give one to a crystal that really has none.", "With a U, an order of the d orbitals can distort a crystal far more than it really does."], "caution": "The crystal's structure or ground state is in some doubt; see the notes after the results.", "values": {"filled_shells": {"Fe 3d": {"electrons_per_atom": 5.6, "centre_eV": -7.21, "lower_mark_eV": -9.3, "upper_mark_eV": -3.4}, "V 3d": {"electrons_per_atom": 3.0, "centre_eV": -2.18, "lower_mark_eV": -7.0, "upper_mark_eV": 0.0}, "Sb 5s": {"electrons_per_atom": 1.7, "centre_eV": -7.51, "lower_mark_eV": -11.8, "upper_mark_eV": -2.0}, "Sb 5p": {"electrons_per_atom": 1.3, "centre_eV": -5.68, "lower_mark_eV": -9.0, "upper_mark_eV": -2.6}, "P 3p": {"electrons_per_atom": 1.0, "centre_eV": -6.56, "lower_mark_eV": -8.7, "upper_mark_eV": -3.8}, "O 2p": {"electrons_per_atom": 5.1, "centre_eV": -4.48, "lower_mark_eV": -8.4, "upper_mark_eV": -2.0}}, "shares_within_0.3_eV_of_the_valence_band_top_percent": {"V 3d": 73, "O 2p": 22, "P 3p": 1, "Fe 3d": 1, "the rest": 2}, "shares_within_0.3_eV_of_the_conduction_band_bottom_percent": {"Fe 3d": 88, "O 2p": 8, "V 3d": 1, "P 3p": 1, "Sb 5p": 1, "the rest": 2}, "shares_of_the_highest_filled_state_percent": {"V 3d": 71, "O 2p": 24, "P 3p": 1, "Fe 3d": 1, "the rest": 2}, "shares_of_the_lowest_empty_state_percent": {"Fe 3d": 90, "O 2p": 6, "the rest": 3}, "other_spins_edge_below_the_valence_band_top_eV": 1.52, "other_spins_edge_above_the_conduction_band_bottom_eV": 0.03, "top_and_bottom_have_opposite_spins": true}, "structure": {"cell": {"a": 8.583, "b": 8.584, "c": 8.904, "alpha": 118.64, "beta": 90.01, "gamma": 119.92}, "sites": [["Fe", "1a", 0, 0, 0], ["Fe", "1a", 0.1973, 0.3945, 0.5919], ["Fe", "1a", 0.4995, 0.0005, 0.4991], ["V", "1a", 0.6976, 0.3959, 0.0941], ["Sb", "1a", 0.3618, 0.7253, 0.0853], ["Sb", "1a", 0.8626, 0.7263, 0.5877], ["P", "1a", 0.0946, 0.8971, 0.2809], ["P", "1a", 0.3005, 0.8934, 0.7777], ["P", "1a", 0.3825, 0.4769, 0.2777], ["P", "1a", 0.5939, 0.4781, 0.7793], ["P", "1a", 0.8011, 0.1836, 0.2773], ["P", "1a", 0.884, 0.1864, 0.7798], ["O", "1a", 0.0688, 0.8929, 0.1089], ["O", "1a", 0.0711, 0.3363, 0.7692], ["O", "1a", 0.1111, 0.8875, 0.7842], ["O", "1a", 0.1515, 0.1054, 0.4522], ["O", "1a", 0.2139, 0.2849, 0.1076], ["O", "1a", 0.2605, 0.6938, 0.7659], ["O", "1a", 0.2673, 0.873, 0.2842], ["O", "1a", 0.3248, 0.885, 0.6048], ["O", "1a", 0.349, 0.4965, 0.4503], ["O", "1a", 0.4121, 0.6781, 0.2823], ["O", "1a", 0.433, 0.5051, 0.7712], ["O", "1a", 0.4576, 0.0946, 0.9476], ["O", "1a", 0.5602, 0.2815, 0.6063], ["O", "1a", 0.5638, 0.4877, 0.2648], ["O", "1a", 0.6049, 0.0175, 0.2832], ["O", "1a", 0.6434, 0.4917, 0.9499], ["O", "1a", 0.7201, 0.0483, 0.6077], ["O", "1a", 0.7754, 0.6735, 0.7852], ["O", "1a", 0.7794, 0.344, 0.2677], ["O", "1a", 0.8206, 0.0366, 0.105], ["O", "1a", 0.8518, 0.3105, 0.9515], ["O", "1a", 0.8973, 0.0097, 0.785], ["O", "1a", 0.926, 0.7067, 0.2723], ["O", "1a", 0.9541, 0.2983, 0.4477]], "relaxed_in": "r²SCAN+U (U = 2.5 eV on Fe and 1 eV on V)", "starting_structure": "a calculated one from the Materials Project"}, "ground_state": {"method": "r²SCAN+U", "program": "our DFT code", "energy_above_hull_meV_per_atom": 41, "magnetic_order": "ferrimagnetic"}, "notes_on_the_results": {"notes": ["The remaining notes are on the crystal's structure and ground state.", "The crystal's structure is within 0.1 Å of space group R3.", "The crystal's relaxation began in space group R3 with 36 atoms in the primitive cell, and didn't keep that symmetry.", "The electrons with a U may settle in several states, and this is the lowest that a search found in this cell."]}, "run_times": {"this_property": ["Our DFT code, r²SCAN+U single point with density of states (36 atoms, 4×4×4 k-mesh, 576-point k-mesh for the density of states, spin-polarised): 12 min on 16 vCPUs (AMD EPYC)."]}}